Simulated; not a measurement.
{"formula": "CaIn2ZrO6", "space_group": "R3", "property": "relaxed structure and formation energy", "method": {"name": "r²SCAN", "program": "dft", "known_error": "On oxides and halides in our tests, it missed measured formation enthalpies by 0.07 eV per atom and volumes by 1% on average. Its competing phases and elements may have used any of our builds. Put on one zero, their energies agreed within 0.13 meV per atom in nine of ten, but about one magnetic run in fifty ended in another state."}, "notes": ["A learned potential took the relaxation's first steps, and DFT finished it. No distortion of lower symmetry was looked for, except any that an order of spins or orbitals brings, so the crystal may be unstable against one.", "The hull is built from a list of measured and predicted phases of these elements, in the same method. Most of those were relaxed by a learned potential and then loosely by DFT, which in a few left the potential's cell as it was.", "In our tests the cohesive energies of 22 transition metals missed by 0.4 eV per atom on average, and a compound carries its elements' errors in proportion.", "A label such as In1 counts that element's sites, in the structure's order.", "Our list of phases has no other structure of this formula, so none was compared.", "The gap in r²SCAN is typically 20 to 30% too narrow, by our tests."], "structure": {"cell": {"a": 5.564, "c": 14.743}, "sites": [["Ca", "3a", 0, 0, 0], ["In", "3a", 0, 0, 0.2178], ["In", "3a", 0, 0, 0.7195], ["Zr", "3a", 0, 0, 0.5087], ["O", "9b", 0.0051, 0.3155, 0.1171], ["O", "9b", 0.0658, 0.6928, 0.2772]], "relaxed_in": "r²SCAN", "before_relaxation": {"source": "a calculated one from the Alexandria database", "space_group": "R3", "cell": {"a": 5.629, "c": 14.944}, "sites": [["Ca", "3a", 0, 0, 0], ["In", "3a", 0, 0, 0.218], ["In", "3a", 0, 0, 0.7189], ["Zr", "3a", 0, 0, 0.5078], ["O", "9b", 0.0062, 0.3158, 0.1163], ["O", "9b", 0.0643, 0.6904, 0.2764]]}}, "values": {"formation_energy_eV_per_atom": -2.661, "energy_above_hull_meV_per_atom": 62, "cohesive_energy_eV_per_atom": 5.62, "band_gap_eV": 3.35, "gap_is_direct": false, "least_direct_gap_eV": 3.4, "density_g_per_cm3": 5.76, "volume_Å3_per_atom": 13.17, "magnetic_order": "none", "dimensions_of_bonding": 3, "is_polar": true, "nearest_neighbours_Å": {"Zr–O": 2.08, "In–O": 2.11, "Ca–O": 2.27}, "neighbours": {"Ca": "6 O (3 at 2.27 and 3 at 2.45 Å) [CaO₆ octahedron, angles 76 to 108°]", "In1": "6 O (3 at 2.11 and 3 at 2.29 Å) [InO₆ octahedron, angles 80 to 104°]", "In2": "6 O (3 at 2.15 and 3 at 2.24 Å) [InO₆ octahedron, angles 74 to 102°]", "Zr": "6 O (3 at 2.08 and 3 at 2.17 Å) [ZrO₆ octahedron, angles 77 to 104°]", "O1": "1 Zr at 2.08 Å, 2 In at 2.15 and 2.29 Å and 1 Ca at 2.45 Å", "O2": "2 In at 2.11 and 2.24 Å, 1 Zr at 2.17 Å and 1 Ca at 2.27 Å"}, "shortest_distances_of_other_pairs_Å": {"In–Zr": 3.11, "Ca–In": 3.21, "Ca–Zr": 3.97}, "lowest_mixture_of_other_formulas": [{"formula": "In2O3", "space_group": "Ia-3", "share_of_atoms": 0.5, "formation_energy_eV_per_atom": -1.851, "structure_is_from": "the Materials Project"}, {"formula": "CaZrO3", "space_group": "Pnma", "share_of_atoms": 0.5, "formation_energy_eV_per_atom": -3.595, "structure_is_from": "the Materials Project"}], "energy_above_that_mixture_meV_per_atom": 62}, "notes_on_the_results": {"notes": ["Through its 6 O, Ca shares a face with 1 In, edges with 3 In, and corners with 3 In and 6 Zr. Through its 6 O, In1 shares a face with 1 Ca, edges with 3 Zr, and corners with 3 Ca and 6 In (In–O–In 130 to 138°). Through its 6 O, In2 shares a face with 1 Zr, edges with 3 Ca, and corners with 6 In (In–O–In 130 to 138°) and 3 Zr. Through its 6 O, Zr shares a face with 1 In, edges with 3 In, and corners with 6 Ca and 3 In.", "The formation energy is relative to fcc Ca, tetragonal In, ω-Zr (lower in r²SCAN than its usual form) and O₂ molecules.", "No moments survive from a start with parallel spins.", "The band gap is indirect, from a point near k = (0.66, −0.29, 0.15) to Γ. The least direct gap lies at Γ. Here k is in the reciprocal axes of the conventional cell."]}, "run_times": {"relaxation_and_ground_state": ["The learned potential PET-MAD, first guess at the structure, which DFT may not use (10 atoms): 16 s on 4 vCPUs (AMD EPYC).", "r²SCAN single point, 2 runs (10 atoms): 13 s (4×4×4 k-mesh, spin-polarised) and 14 s (7×7×7 k-mesh) on 4 vCPUs (AMD EPYC).", "r²SCAN relaxation (10 atoms, 4×4×4 k-mesh, 4 steps): 12 s on 4 vCPUs (AMD EPYC).", "r²SCAN single point with band energies, 3 runs (10 atoms, 4×4×4 k-mesh): from 11 s (bands at 38 k-points) to 17 s (bands at 89 k-points) on 4 vCPUs (AMD EPYC), summing to 42 s.", "Together these used 6.5 vCPU-minutes."]}}